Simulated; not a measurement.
{"formula": "CaAsO2I", "space_group": "P2_1/m", "property": "band gap", "method": {"name": "HSE06, without phonons or spin–orbit coupling, but for the values that name the coupling", "program": "dft", "known_error": "In our tests on 150 semiconductors to which it gave 1 to 4 eV, HSE06 missed the measured gap by 0.3 eV on average, and was up to about 1 eV too narrow in ionic ones."}, "notes": ["HSE06's band edges were sought on its k-mesh, at points where the ground state's bands lie at or near their edges, and where its own levels pointed to a narrower gap. So a place that symmetry doesn't fix is usually taken from those bands, and is only rough.", "The change that spin–orbit coupling makes to the gap is from HSE06 made self-consistent with it.", "In our tests on 16 gaps under 4 eV, HSE06 with the coupling was 0.2 eV narrower than measured on average, and it can be 1 eV narrower in an ionic crystal.", "Coordinates of k are in the reciprocal axes of the conventional cell."], "structure": {"cell": {"a": 7.123, "b": 4.112, "c": 7.24, "beta": 104.13}, "sites": [["Ca", "2e", 0.0766, 0.25, 0.3268], ["As", "2e", 0.5927, 0.25, 0.38], ["O", "2e", 0.4251, 0.25, 0.5401], ["O", "2e", 0.8341, 0.25, 0.5214], ["I", "2e", 0.2225, 0.25, 0.938]], "relaxed_in": "r²SCAN", "starting_structure": "a calculated one from the Alexandria database"}, "values": {"band_gap_eV": 3.89, "gap_type": "indirect", "valence_top_at": "Γ", "conduction_bottom_at": "near k = (0.23, 0.36, 0.09)", "least_direct_gap_eV": 4.35, "least_direct_gap_at": "near k = (0.34, 0.34, 0.12)", "band_gap_with_spin_orbit_eV": 3.56, "least_direct_gap_with_spin_orbit_eV": 4.22}, "ground_state": {"method": "r²SCAN", "program": "dft", "energy_above_hull_meV_per_atom": 37, "band_gap_eV": 3.23, "band_gap_with_spin_orbit_eV": 2.93, "magnetic_order": "none"}, "run_times": {"this_property": ["HSE06 single point with band energies, 2 runs (10 atoms): 7 s (16 k-points, bands at 3 k-points) and 16 s (45 k-points, bands at 7 k-points) on 16 vCPUs.", "HSE06+SOC single point with band energies (10 atoms, 16 k-points, bands at 3 k-points): 1.7 min on 16 vCPUs (Intel Xeon).", "Together these used 33 vCPU-minutes."]}}